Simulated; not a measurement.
{"subject": "Diffusion of one Ru adatom on Cu(111) with Mn in a quarter of its top layer", "series": ["Adatoms on Cu(111) with Mn in a quarter of its top layer, in which the adatom changes", "Ru adatoms on Cu(111), with a solute in a quarter of its top layer, in which the solute changes"], "substrate": "The cell has Cu₆₀Mn₄ and one adatom, in 10.08 × 10.08 Å at 60°, and is 21.7 Å high. It was cut from the fcc crystal (a = 3.564 Å in PBEsol), with close-packed rows along x, and its lowest 32 atoms are held. The added element's arrangement is a chosen model, p(2×2), and wasn't compared with others, such as mixed, clustered or misfitted ones. In PBEsol the slab's moments of over 0.3 μB are all parallel. The clean slab was relaxed in each semilocal method, also from one random shake, which found nothing lower by over 0.02 eV. No other reconstruction was tried, whatever the real face does.", "method": {"PBEsol": "Plane-wave PAW in the DFT code, with a cutoff of 420 eV (the middle of a smooth one), 3 × 3 k-points centred on Γ, Gaussian smearing of 0.15 eV extrapolated to zero, and a dipole correction. Spin is collinear, with a free moment. Each site and saddle is converged to 0.03 eV/Å on DFT's own forces, and each saddle's DFT curvature along its path is negative or nearly zero, unless a doubt says otherwise. Forces had an SCF tolerance of 1e-6 eV an atom, which is looser than the default. Each energy had the default, and the program's search for lower electronic states. In a magnetic slab that search keeps the order of the slab's moments.", "r²SCAN+rVV10": "Converged in the same way at its own lattice constant (-0.1%), with a cutoff of 510 eV. PBEsol's points didn't give its barriers, so it had a search of its own, from those paths.", "RPBE": "Converged in the same way at its own lattice constant (+3.1%), with a cutoff of 420 eV. Its points began at PBEsol's, and it had no search of its own for other sites or paths.", "search": "The learned potential PET-OMat-S v1.0.0, corrected to this case's 27 PBEsol points, proposed the structures. From 10 unlike places it found 1 site and traced 4 paths between sites, and 6 exchanges with one surface atom, of which DFT followed the lowest if it came within about 0.6 eV of the hops. Every energy here is DFT's, but which sites a saddle joins, and the stability of each point in other directions, rest on that corrected potential. An exchange that DFT didn't follow can still end far below the adatom's lowest site.", "left_out": "The energies have no zero-point or thermal part, and no spin–orbit coupling. The cell is neutral, and the surface has no defects but those named."}, "known_errors": ["No measurement on a strained, capped, alloyed or partly covered metal was compared. Against 87 measured barriers on flat faces, mostly of metals, r²SCAN+rVV10's median error is 26% (0.08 eV), more often too high than too low, which misses our mark of 20%. Between cases that share an adatom or a substrate and differ by over 0.1 eV, it has the right order in 169 of 186 pairs, with a mean error of 47% of the mean difference. The measurements have errors too, and those of different laboratories sometimes differ severalfold. On the 67 that all three have, the median errors are 25% in r²SCAN+rVV10, 26% in PBEsol and 19% in RPBE.", "Against 26 measured adsorption energies of metal atoms, nearly all on metals, r²SCAN+rVV10's median error is 26% (0.53 eV; always guessing the measured median gives 15%), and it binds too strongly in 21. That misses our mark of 10%.", "A harder search from other starts, begun on another potential, was made for 24 random cases of this sort. It changed none of 31 barriers by over 0.03 eV, and 2 more had a value in only one of the searches. Rearranged structures are only met by chance, and it met one over 0.1 eV below the usual search's lowest in 1 of those cases. In one its lowest site was 1.6 eV (20%) higher.", "In 15 random cases on flat metals, two more layers with a finer k-mesh and more vacuum changed barriers by a mean of 0.01 eV (2% of their mean size) and at most 0.03 eV, and adsorption energies by a mean of 0.04 eV (1% or less of their mean size) and at most 0.14 eV. In 1 case the larger cell gave no barrier. In one more the two cells' lowest sites were unlike structures, 2.8 eV apart.", "In 11 random cases on flat metals, a wider cell changed barriers by a mean of 0.01 eV (3% of their mean size) and at most 0.07 eV, and adsorption energies by a mean of 0.04 eV (1% of their mean size) and at most 0.11 eV. In one more the two cells' lowest sites were unlike structures, 1.1 eV apart."], "meanings": "An adsorption energy is from the clean slab and the free atom, and is negative where the atom binds. A barrier for hopping is the highest saddle on the lowest route that was found from the adatom's lowest site to a copy of it, less that site's energy. A structure counts as rearranged, and not as a site, if an atom of the slab has left its place, or if the adatom lies over 2 Å below where it would touch the slab from above (by covalent radii). In an exchange the adatom takes a surface atom's place, and that atom becomes the adatom. Its barrier also counts from the lowest site.", "doubts": ["Some of these results are doubtful; see the notes after them."], "energies_eV": {"barrier for hopping, in the easiest direction": {"PBEsol": 0.527, "r²SCAN+rVV10": 0.347, "RPBE": 0.189}, "barrier for exchange with a surface atom": {"r²SCAN+rVV10": 0.757}, "adsorption energy": {"PBEsol": -4.892, "r²SCAN+rVV10": -3.861, "RPBE": -3.325}}, "agreement_between_methods": ["The barrier for hopping spans 0.338 eV among these 3 methods, or 95% of their mean size.", "The adsorption energy spans 1.567 eV among these 3 methods, or 39% of their mean size.", "They agree on the sign of each energy that more than one of them gives."], "rates_per_second": {"about": "At 25, 100, 250 and 400 °C, for crossing one copy of that saddle from the site that its barrier counts from, by transition-state theory with no tunnelling or recrossing. Every method takes PBEsol's prefactors, which treat the adatom alone, on a held slab, as a quantum harmonic oscillator. The prefactors haven't been checked against measurements, and an error of 0.1 eV in a barrier changes a rate 49-fold at 25 °C and 5.6-fold at 400 °C.", "hopping, in the easiest direction": {"prefactor": "1.9e12, 1.9e12, 1.9e12, 1.8e12 (from vibrations of 1.4, 3.4 and 6.8 THz at the site, and 3.0 and 5.6 THz across the saddle)", "PBEsol": "2.3e3, 1.4e5, 1.6e7, 2.1e8", "r²SCAN+rVV10": "2.6e6, 3.8e7, 8.4e8, 4.7e9", "RPBE": "1.2e9, 5.2e9, 2.8e10, 7.1e10", "fastest_over_slowest": "5.2e5, 3.7e4, 1.8e3, 3.4e2"}, "exchange with a surface atom": {"prefactor": "1.9e12, 1.9e12, 1.9e12, 1.8e12 (assumed to be that for hopping in the easiest direction, so these rates may be tenfold off or more)", "r²SCAN+rVV10": "3.0e-1, 1.1e2, 9.4e4, 4.0e6"}}, "routes_in_PBEsol": {"barrier for hopping, in the easiest direction": "Routes of this height span the whole plane. On the corrected potential one of them has 4 moves, of 0.9, 3.3, 0.8 and 0.9 Å, and advances by (-2.5, 4.4) Å."}, "sites_and_saddles_in_PBEsol": {"lowest site": {"place": "0.4 Å from a bridge", "nearest_neighbours_A": "1 Mn at 2.02", "height_over_the_clean_slab's_outermost_atom_A": 1.53, "most_displaced_atom_of_the_slab": "Mn, by 0.25 Å", "adatom's_Bader_charge_e": -0.14, "adatom's_Hirshfeld_moment_muB_along_the_top_layer's": -0.31, "change_in_the_work_function_eV": -0.39, "atoms_around_the_adatom_A": "Ru 0.00 0.00 0.00; Mn -0.47 -0.84 -1.77; Cu 0.86 1.50 -1.69; Cu -1.65 1.41 -1.54; Cu 2.05 -0.73 -1.54; Cu -2.95 -0.77 -1.63; Cu 0.82 -2.94 -1.63; Cu -1.71 -2.94 -1.66; Cu -0.45 0.70 -3.72; Cu 3.35 1.43 -1.64; Cu -0.44 3.63 -1.65; Cu 0.84 -1.49 -3.72"}, "saddle of the hop": {"energy_over_the_lowest_site_eV": 0.527, "place": "an hcp hollow (above an atom of the second layer)", "nearest_neighbours_A": "1 Cu at 2.35, 2 Cu at 2.39", "height_over_the_clean_slab's_outermost_atom_A": 1.64, "most_displaced_atom_of_the_slab": "Cu, by 0.16 Å", "adatom's_Bader_charge_e": -0.12, "adatom's_Hirshfeld_moment_muB_along_the_top_layer's": 1.92, "change_in_the_work_function_eV": -0.44, "adatom's_rough_share_of_the_motion_along_the_path": 0.65, "atoms_around_the_adatom_A": "Ru 0.00 0.00 0.00; Cu -1.26 0.73 -1.84; Cu 1.45 0.68 -1.77; Cu 0.13 -1.60 -1.77; Mn 0.11 2.79 -1.54; Mn -2.36 -1.50 -1.53; Mn 2.62 -1.52 -1.58; Cu 0.11 -0.07 -3.81; Cu -2.42 2.88 -1.78; Cu -3.70 0.66 -1.78"}}, "in_the_other_searches": {"r²SCAN+rVV10": {"lowest site": {"place": "0.2 Å from an fcc hollow (above no atom of the second layer)", "nearest_neighbours_A": "2 Cu at 2.39, 1 Cu at 2.48, 1 Mn at 2.92", "size_of_the_adatom's_moment_muB": 2.3}, "saddle of the easiest hop": {"place": "0.3 Å from a bridge", "nearest_neighbours_A": "1 Cu at 2.34, 1 Mn at 2.38, 1 Cu at 2.60", "size_of_the_adatom's_moment_muB": 1.66}}}, "clean_surface": {"work_function_eV": {"PBEsol": 4.82, "r²SCAN+rVV10": 4.67, "RPBE": 4.46}, "top_layer's_d_band_centre_from_the_Fermi_level_eV": {"PBEsol": {"Cu": -2.75, "Mn": -0.84}}, "largest_Hirshfeld_moment_of_an_atom_muB": {"PBEsol": 3.82, "r²SCAN+rVV10": 4.22, "RPBE": 4.04}}, "free_atom": {"moment_muB": {"PBEsol": 4.0, "r²SCAN+rVV10": 4.0, "RPBE": 4.0}}, "notes_on_the_results": {"doubts": ["The separate search in r²SCAN+rVV10 gave a lower barrier for hopping in the easiest direction. Its saddle isn't quite PBEsol's, so the difference may be a missed path's, and not the functional's.", "For the lowest site, the program warned in RPBE that it couldn't confirm the electronic state as the lowest.", "The methods give the adatom unlike spins at its lowest site, with 0.3 μB in PBEsol, 2.3 μB in r²SCAN+rVV10 and 0.2 μB in RPBE."]}, "run_times": ["r²SCAN+rVV10 relaxation of a bulk metal in the DFT code (1 atoms): 8 s on 8 vCPUs (AMD EPYC).", "r²SCAN+rVV10 relaxation of a clean slab (64 atoms): 544 s on 16 vCPUs (AMD EPYC).", "PBEsol relaxation of a bulk metal in the DFT code (1 atoms): 7 s on 8 vCPUs (AMD EPYC).", "PBEsol relaxation of a clean slab, 2 runs (64 atoms): 39 to 320 s each on 16 vCPUs (AMD EPYC).", "search for sites and paths on the learned potential PET-OMat-S v1.0.0 (65 atoms): 210 s on 8 vCPUs (AMD EPYC).", "PBEsol single points that steer the search in the DFT code, 10 runs (65 atoms): 127 to 600 s each on 16 vCPUs (AMD EPYC, Intel Xeon).", "search for sites and paths on the learned potential PET-OMat-S v1.0.0, corrected to the DFT points so far, 12 runs (65 atoms): 73 to 333 s each on 8 vCPUs (AMD EPYC, Intel Xeon).", "PBEsol points that settle a minimum, and its search for lower states, in the DFT code, 2 runs (65 atoms): 716 to 1,000 s each on 16 vCPUs (AMD EPYC).", "PBEsol points that settle a saddle, and its search for lower states, in the DFT code, 2 runs (65 atoms): 467 to 485 s each on 16 vCPUs (AMD EPYC).", "PBEsol single point of a clean slab, with the search for lower states, in the DFT code (64 atoms): 311 s on 16 vCPUs (AMD EPYC).", "PBEsol states of a free atom in the DFT code (1 atoms): 14 s on 8 vCPUs (AMD EPYC).", "PBEsol single points for the adatom's vibrations in the DFT code, 2 runs (65 atoms): 230 to 321 s each on 16 vCPUs (AMD EPYC).", "r²SCAN+rVV10 single point of a clean slab, with the search for lower states, in the DFT code (64 atoms): 504 s on 16 vCPUs (AMD EPYC).", "r²SCAN+rVV10 states of a free atom in the DFT code (1 atoms): 43 s on 8 vCPUs (AMD EPYC).", "r²SCAN+rVV10 points that settle a minimum, and its search for lower states, in the DFT code, 3 runs (65 atoms): 1,524 to 1,850 s each on 16 vCPUs (AMD EPYC, Intel Xeon).", "r²SCAN+rVV10 points that settle a saddle, and its search for lower states, in the DFT code, 4 runs (65 atoms): 2,130 to 4,795 s each on 16 vCPUs (Intel Xeon).", "r²SCAN+rVV10 single points that steer the search in the DFT code, 4 runs (65 atoms): 387 to 908 s each on 16 vCPUs (AMD EPYC, AMD EPYC 9755, Intel Xeon).", "r²SCAN+rVV10 single points that steer the search in the DFT code (65 atoms): 15 s on one H100.", "r²SCAN+rVV10 points that settle a minimum, and its search for lower states, in the DFT code (65 atoms): 101 s on one H100.", "RPBE relaxation of a bulk metal in the DFT code (1 atoms): 6 s on 8 vCPUs (AMD EPYC).", "RPBE relaxation of a clean slab, 2 runs (64 atoms): 53 to 286 s each on 16 vCPUs (AMD EPYC).", "RPBE single point of a clean slab, with the search for lower states, in the DFT code (64 atoms): 270 s on 16 vCPUs (AMD EPYC).", "RPBE states of a free atom in the DFT code (1 atoms): 16 s on 8 vCPUs (AMD EPYC).", "RPBE points that settle a minimum, and its search for lower states, in the DFT code (65 atoms): 1,323 s on 16 vCPUs (AMD EPYC).", "RPBE points that settle a saddle, and its search for lower states, in the DFT code (65 atoms): 570 s on 16 vCPUs (AMD EPYC).", "RPBE points that settle a minimum, and its search for lower states, in the DFT code (65 atoms): 68 s on one H100."]}